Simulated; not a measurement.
{"formula": "BaNiF4", "space_group": "Cmc2_1", "property": "band gap and magnetic moments under pressure", "method": {"name": "r²SCAN+U (U = 2.4 eV on Ni), from cells of slightly less and more volume with the shape and atoms relaxed, at 0 K", "program": "dft", "known_error": "In our tests of r²SCAN on nine mostly stiff crystals without moments, the gap's dE/d ln V was on average 1.0 eV from the measured one and its dE/dP 7 meV per GPa, though a soft crystal's error per GPa can be many times that, and those tests say nothing of a magnet's slopes."}, "notes": ["The remaining notes are on the crystal's structure and ground state.", "In our tests on five chlorides and bromides, the gap in r²SCAN with a U was up to 1.5 eV too narrow. We have tested no fluoride, whose gap may be several eV too narrow.", "r²SCAN+U can choose the wrong magnetic order, or give one to a crystal that really has none."], "caution": "Some of these results are doubtful; see the notes after them.", "values": {"gap_slope_with_pressure_meV_per_GPa": -16.0, "gap_slope_with_log_volume_eV": 0.94, "least_direct_gap_slope_with_log_volume_eV": 0.94, "log_moment_slope_with_log_volume": 0.03, "hydrostatic_bulk_modulus_GPa": 58.8}, "structure": {"cell": {"a": 4.171, "b": 14.468, "c": 5.801}, "sites": [["Ba", "4a", 0, 0.1453, 0], ["Ni", "4a", 0, 0.4117, 0.0376], ["F", "4a", 0, 0.0803, 0.542], ["F", "4a", 0, 0.3014, 0.2375], ["F", "4a", 0, 0.3318, 0.7663], ["F", "4a", 0, 0.4739, 0.3517]], "relaxed_in": "r²SCAN+U (U = 2.4 eV on Ni)", "starting_structure": "a measured one from the Crystallography Open Database"}, "ground_state": {"method": "r²SCAN+U", "program": "dft", "energy_above_hull_meV_per_atom": 2, "band_gap_eV": 5.0, "magnetic_order": "antiferromagnetic"}, "notes_on_the_results": {"notes": ["With 2% less and more volume (steps of 0.02 in ln V), and the shape and atoms relaxed, in the same magnetic order, the pressure changes by +1.20 and −1.15 GPa, which is a bulk modulus of 58.8 GPa. Each 1% of volume changes a by 0.11%, b by 0.55% and c by 0.34%.", "The r²SCAN+U gap changes by −19 meV when squeezed and by +18 meV when stretched, so dE/d ln V is 0.94 eV and dE/dP is −16.0 meV per GPa.", "The gap stays direct, so the least direct gap has nearly the same slope.", "The integral of the spin density's size, which is 0.33 μB per atom, changes by −0.07% when squeezed and by +0.06% when stretched, so d ln m/d ln V is 0.03.", "A slope of under 1 eV in the volume is within the method's error, so even its sign is unsure."]}, "run_times": {"this_property": ["r²SCAN+U relaxation in a fixed cell, 7 runs (24 atoms, 120 k-points, spin-polarised): from 48 s (2 steps) to 77 s (5 steps) on 16 vCPUs (AMD EPYC), summing to 7.7 min.", "r²SCAN+U single point with band energies, 3 runs (24 atoms, 120 k-points, bands at 56 k-points, spin-polarised): 50 to 56 s each on 16 vCPUs (AMD EPYC), summing to 2.7 min.", "Together these used 2.8 vCPU-hours."]}}